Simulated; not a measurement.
{"formula": "HgGeTeO6", "space_group": "P312", "property": "orbital make-up of the electronic states", "method": {"name": "r²SCAN, with Löwdin's projections of the states", "program": "our DFT code", "known_error": "In our tests on 61 crystals, our DFT code and VASP agreed within 0.05 eV on a centre and 1 point on a share nine times in ten, but another choice of orbitals often changes a share by 10 to 60% of itself, and typically moves a centre by 0.1 eV, or by 0.3 for an early metal's d and 0.7 for a metal's p."}, "notes": ["Our DFT code projects the states on free atoms' orbitals, made orthogonal by Löwdin's method, and our own script averages over energy, so counts and shares are approximate.", "A shell's centre is the mean energy of the middle 80% of its filled states, over all its element's atoms, and its marks are the means around their 10% and 90% points. Its count includes its share of the bonds, so a formally empty shell has one too.", "What a shell has below the lowest energy that is counted, as in the 2s bands of N, O and F, is left out, so its count can be short.", "Energies are from the valence-band top, and states are counted down to −12 eV, or −17 for Hg 5d, Ge 4s and Te 5s. A shell may have gaps between its marks, so its centre is a mean and needn't be a level. Weight in a distant band can pull a mark far out, and the centre too.", "The shares of the highest filled and the lowest empty state are means over any states that are degenerate with them. Those within 0.3 eV can differ, since a flatter band nearby can outweigh that state.", "These states are calculated without spin–orbit coupling, which would split Hg 5d and Te 5p.", "The remaining notes are on the crystal's structure and ground state.", "The gap in r²SCAN is typically 20 to 30% too narrow, by our tests."], "caution": "Some of these results are doubtful; see the notes after them.", "values": {"filled_shells": {"Hg 5d": {"electrons_per_atom": 9.9, "centre_eV": -4.3, "lower_mark_eV": -5.6, "upper_mark_eV": -2.0}, "Ge 4s": {"electrons_per_atom": 0.6, "centre_eV": -7.85, "lower_mark_eV": -10.3, "upper_mark_eV": -6.1}, "Ge 4p": {"electrons_per_atom": 0.9, "centre_eV": -4.72, "lower_mark_eV": -6.4, "upper_mark_eV": -2.7}, "Te 5s": {"electrons_per_atom": 0.7, "centre_eV": -9.85, "lower_mark_eV": -10.5, "upper_mark_eV": -7.6}, "Te 5p": {"electrons_per_atom": 1.3, "centre_eV": -5.47, "lower_mark_eV": -6.4, "upper_mark_eV": -3.2}, "O 2p": {"electrons_per_atom": 5.0, "centre_eV": -2.8, "lower_mark_eV": -6.5, "upper_mark_eV": -0.7}}, "shares_within_0.3_eV_of_the_valence_band_top_percent": {"O 2p": 77, "Hg 5d": 20, "the rest": 3}, "shares_within_0.3_eV_of_the_conduction_band_bottom_percent": {"Te 5s": 14, "O 2p": 13, "Ge 4s": 9, "the rest": 64}, "shares_of_the_highest_filled_state_percent": {"O 2p": 78, "Hg 5d": 20, "the rest": 2}, "shares_of_the_lowest_empty_state_percent": {"Te 5s": 14, "Ge 4s": 9, "O 2p": 8, "the rest": 69}}, "structure": {"cell": {"a": 5.08, "c": 4.992}, "sites": [["Hg", "1a", 0, 0, 0], ["Ge", "1d", "1/3", "2/3", 0.5], ["Te", "1f", "2/3", "1/3", 0.5], ["O", "6l", 0.0046, 0.3776, 0.712]], "relaxed_in": "r²SCAN", "starting_structure": "a calculated one, made by putting other elements into a structure from the Materials Project or the Crystallography Open Database and relaxing it with the learned potential PET-OMat"}, "ground_state": {"method": "r²SCAN", "program": "our DFT code", "energy_above_hull_meV_per_atom": 0, "magnetic_order": "none"}, "notes_on_the_results": {"notes": ["The rest of the states lies in shells that aren't named, such as most elements' outer s, or in no orbital, as between the atoms. At the conduction-band bottom it is so large that the named shells are a poor description. Most metals' empty p shells aren't projected on, so their neighbours' counts and shares take in part of that weight."]}, "run_times": {"this_property": ["Our DFT code, r²SCAN single point with density of states (9 atoms, 180 k-points, 1,859-point k-mesh for the density of states): 11 s on 16 vCPUs (AMD EPYC)."]}}